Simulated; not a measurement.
{"formula": "YCr2S4", "space_group": "Imma", "property": "Bader charges", "method": {"name": "r²SCAN, with Bader's analysis of the density", "program": "our DFT code", "known_error": "In our tests on over 100 crystals, our DFT code's and VASP's mean charges of an element differed by 0.01 e in the median, and by about 0.3 e at most, in perchlorates, where our DFT code's match a calculation with all the electrons."}, "notes": ["Sites are numbered by element in the order of the structure's list, and are given only where an element's atoms differ by 0.05 e or more.", "A Bader charge is not an oxidation state: in a salt it's usually smaller, and in an alloy it also counts how the atoms share the space.", "Our own script averages the atoms' charges, and gives any maximum of the density on a bond between two like atoms of a non-metal or metalloid to those atoms.", "The remaining notes are on the crystal's structure and ground state.", "r²SCAN can choose the wrong magnetic order, or give one to a crystal that really has none."], "caution": "The crystal's structure or ground state is in some doubt; see the notes after the results.", "values": {"mean_charges_e": {"Y": 2.01, "Cr": 1.34, "S": -1.17}, "charges_of_unlike_sites_e": {"Cr1": 1.28, "Cr2": 1.4, "S1": -1.1, "S2": -1.24}, "mean_basin_volumes_Å3": {"Y": 14.0, "Cr": 10.7, "S": 26.8}}, "structure": {"cell": {"a": 7.277, "b": 7.771, "c": 10.101}, "sites": [["Y", "4a", 0, 0, 0], ["Cr", "4b", 0, 0, 0.5], ["Cr", "4c", 0.25, 0.25, 0.25], ["S", "8h", 0, 0.0375, 0.2633], ["S", "8i", 0.2416, 0.25, 0.4929]], "relaxed_in": "r²SCAN", "starting_structure": "a calculated one from the Materials Project"}, "ground_state": {"method": "r²SCAN", "program": "our DFT code", "energy_above_hull_meV_per_atom": 54, "magnetic_order": "antiferromagnetic"}, "notes_on_the_results": {"notes": ["The remaining notes are on the crystal's structure and ground state.", "In its magnetic order, a distortion shifts atoms by up to 0.04 Å, which is averaged out in the structure that is given.", "Without a U, the gap in r²SCAN of a compound with moments on an open d shell can be several times too narrow."]}, "run_times": {"this_property": ["Our DFT code, r²SCAN single point with Bader charges (28 atoms, 192 k-points, spin-polarised): 2.3 min on 16 vCPUs (AMD EPYC)."]}}